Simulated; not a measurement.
{"formula": "SrFeO3", "space_group": "C2/m", "property": "refractive index and optical absorption", "method": {"name": "r²SCAN+U by independent particles, moved to HSE06's gap, without excitons, local fields, phonons or spin–orbit coupling", "program": "dft", "known_error": "We have no test on magnets, and in our tests on 54 other crystals with direct gaps over 1.2 eV, it missed the refractive index measured below the gap by 3% on average."}, "notes": ["In a magnet one shift for all transitions is crude, and those within an ion's own shell, which colour many such crystals, are missing. Its magnetic order, with its orbitals, has less symmetry than the given structure, and so adds to any difference between polarisations. Domains, or warmth, would average that part out.", "Local fields, which are strong in an O–O pair, would lower the index most along its bond, and can halve the birefringence.", "The onsets share the error of HSE06's gap. In our tests on 44 magnetic insulators of 3d metals, HSE06 missed the measured gap, mostly an edge of absorption, by 0.7 eV on average, and was usually too wide.", "The remaining notes are on the crystal's structure and ground state.", "In our tests on oxides, the gap in r²SCAN with a U missed measured ones by 0.5 eV on average, and was about as often too wide as too narrow.", "r²SCAN+U can choose the wrong magnetic order, or give one to a crystal that really has none."], "values": {"refractive_index_at_long_wavelengths": 1.91, "electronic_permittivity": 3.63, "refractive_index_at_589_nm": 1.96, "refractive_index_at_589_nm_by_polarisation": {"at 34° from a": 1.92, "nearly perpendicular to the ac plane": 1.95, "at 17° from c": 2.02}, "birefringence_at_long_wavelengths": 0.095, "birefringence_at_589_nm": 0.101, "abbe_number": 21, "onset_of_direct_absorption_at_1_per_μm_eV": 3.83, "onset_above_band_gap_eV": 0.05, "onset_of_direct_absorption_at_10_per_μm_eV": 4.24, "direct_absorption_at_589_nm_per_μm": 0, "efficiency_of_an_ideal_solar_cell_0.5_μm_thick_by_direct_absorption_percent": 0.2}, "structure": {"cell": {"a": 12.331, "b": 3.792, "c": 6.421, "beta": 106.41}, "sites": [["Sr", "4i", 0.1228, 0, 0.3314], ["Fe", "4i", 0.3412, 0, 0.1283], ["O", "4i", 0.1736, 0, 0.9765], ["O", "4i", 0.339, 0, 0.4137], ["O", "4i", 0.4954, 0, 0.8829]], "relaxed_in": "r²SCAN+U (U = 2.5 eV on Fe)", "starting_structure": "a calculated one from the Alexandria database"}, "ground_state": {"method": "r²SCAN+U", "program": "dft", "energy_above_hull_meV_per_atom": 148, "magnetic_order": "antiferromagnetic"}, "notes_on_the_results": {"notes": ["Every transition is moved up by 1.12 eV, which makes the least direct gap 3.82 eV, as in HSE06. The band gap in HSE06 is 3.78 eV, and without phonons nothing is absorbed between the two.", "The transition across r²SCAN+U's least direct gap is weak: its Kane energy 2|p|²/m is 0.04 eV, as a mean over polarisations. No transition at that point up to 3.0 eV higher has a mean Kane energy of 1 eV.", "Some polarisation reaches 1 per μm at 3.82 eV, and at 3.98 eV all of them do, a spread of 0.16 eV. The first polarisation lies nearly perpendicular to the bc plane and the last at 38° from c, 62° apart.", "Up to 11 eV, the mean ε₂, smoothed by 0.1 eV, has peaks of 3.7 at 5.7 eV and 3.2 at 7.4 eV.", "The remaining notes are on the crystal's structure and ground state.", "The crystal lies 148 meV per atom above another structure of this formula, one from the Materials Project in space group Pm-3m."]}, "run_times": {"this_property": ["HSE06 single point with band energies (20 atoms, 36 k-points, bands at 8 k-points, spin-polarised): 58 s on 16 vCPUs (AMD EPYC).", "r²SCAN+U single point with independent-particle optics (20 atoms, 150 k-points, 190 bands, k·p interpolation between the k-points, spin-polarised): 3.1 min on 16 vCPUs (Intel Xeon).", "r²SCAN+U single point with independent-particle optics (20 atoms, 150 k-points, 1 k-point for the optics, 72 empty bands, spin-polarised): 45 s on 16 vCPUs (AMD EPYC).", "Together these used 77 vCPU-minutes."]}}